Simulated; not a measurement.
{"property": "migration barrier of a dopant or an impurity", "host": "AlAs", "host_structure": "zinc-blende", "guest": "Zr", "defect": "interstitial Zr", "charge": 1, "unpaired_electrons": 3, "choice_of_charge": "A rough first look in r²SCAN tried the charges +4, +3, +2, +1 and 0. This one was taken as the lowest of those over part of the gap. It needn't be the stable one at a given Fermi level.", "definition": "The highest point of the lowest path that was found on which the guest can travel without end in at least one direction, counted from the defect's lowest form (a form is a relaxed local minimum), at a fixed charge and spin. As for diffusion in equilibrium, the path needn't pass through that form, though a guest that starts there has to get out of it first. The guest may take a host atom's site while that atom stays beside it (within 3.3 Å for the lowest form, unless the path has a lower one, and about 4.7 Å on the way, or 0.3 Å more in the larger cell). It leaves out the energy to form the defect, and any trapping at others.", "method": "Plane-wave PAW DFT in our DFT code, on the host's r²SCAN lattice, with the supercell fixed and all atoms free. Forms were relaxed from many starts and joined by climbing-image elastic bands, in r²SCAN at 420 eV, in 64 sites with 2×2×2 k-points. The search then went on from its low forms and hops in 216 sites with one mean-value k-point. In all it took 156 relaxations and 100 bands in r²SCAN. r²SCAN's barrier is from single points on the deciding structures, at 520 eV with 2×2×2 k-points. HSE06's adds to each of those the change from r²SCAN to HSE06 in the 64-site cell, where both relaxed the forms and the bands. HSE06 had no search of its own. The number of unpaired electrons was held, and a path on which it changes could be lower. A charged cell has a uniform background, and no correction, which would nearly cancel in a barrier. There is no zero-point, thermal, spin–orbit or added dispersion term.", "known_errors": "Against measured barriers of interstitials, r²SCAN missed 13 in covalent semiconductors, mostly silicon, by 0.11 eV on average (at worst 0.75 too low); 5 of H, Li and He in TiO₂, SnO₂ and In₂O₃ by 0.42 eV on average (at worst 1.15 too low); and 10 loosely measured ones, most in nitrides, by 0.43 eV on average (at worst 1.15 too low). HSE06 did about as well. None was of a halogen or in HfO₂, ZrO₂ or Al₂O₃, and a measured barrier can include trapping or be along a harder direction. The search can miss a lower form or path. A second one, with other random starts and twice the effort, moved 3 of 97 barriers by over 0.1 eV. VASP, on the same structures, came within 0.02 eV of 18 r²SCAN barriers of closed-shell defects in hosts with a gap, on average, and 0.11 at worst.", "doubts": ["Some of these results are doubtful; see the notes after them."], "migration_barrier_eV": {"r2SCAN": 2.31, "HSE06": 2.34}, "r2SCAN_barrier_is_for_travel": "in all three dimensions", "directions": {"about": "These are r²SCAN's as relaxed, and those by extent count from form A. Directions and planes are in the conventional cell, and stand for their equivalents, which together may span more dimensions than one path does. All but the lowest had a lighter search, and so are upper bounds.", "r2SCAN_barriers_by_extent_of_travel_eV": {"in all three dimensions": 2.32}}, "path": {"about": "Structures and energies here are r²SCAN's as relaxed, before the final single points, and energies count from form A. A letter stands for all of a form's copies by symmetry, and a hop may be taken either way. Up to five of the lowest forms are listed, with those on the path. Other atoms than those named may lie well off their sites.", "forms": {"A": {"r2SCAN_energy_eV": 0.0, "is": "Zr between the sites. Nearest to the guest are 4 Al at 2.68 to 2.69 Å and 6 As at 2.87 to 2.88 Å."}, "B": {"r2SCAN_energy_eV": 1.11, "is": "Zr between the sites. Nearest to the guest are 4 As at 2.62 to 2.65 Å, 3 Al at 2.84 Å and 3 Al at 3.07 Å."}, "C": {"r2SCAN_energy_eV": 2.15, "is": "Zr on a site of Al, with a displaced Al atom 2.8 Å from it. Nearest to the guest are 4 As at 2.62 to 2.77 Å and 1 Al at 2.77 Å."}, "D": {"r2SCAN_energy_eV": 2.16, "is": "Zr 0.6 Å from a site of Al, with a displaced Al atom 2.7 Å from it. Nearest to the guest are 4 As at 2.57 to 2.79 Å and 1 Al at 2.69 Å."}, "E": {"r2SCAN_energy_eV": 2.3, "is": "Zr on a site of Al, with a displaced Al atom 2.7 Å from it. Nearest to the guest are 4 As at 2.61 to 2.69 Å and 1 Al at 2.69 Å."}}, "hops": [{"hop": 1, "between": ["A", "D"], "largest_moves": "Zr by 2.3 Å and Al by 2.0 Å", "r2SCAN_energies_along_it_eV": [0.0, 0.34, 0.89, 1.19, 1.99, 2.32, 2.17], "is_the_highest": true, "its_moments_or_occupations_change_on_the_way": true}], "a_sequence_of_hops_that_repeats": [1, 1], "at_the_highest_saddle": "Nearest to the guest are 3 As at 2.57 to 2.76 Å, 1 Al at 2.68 Å and 1 As at 3.09 Å."}, "other_spins_with_energies_over_this_lowest_form": [{"unpaired_electrons": 1, "lowest_form_eV": {"r2SCAN": 0.31}, "top_of_its_path_eV": {"r2SCAN": 1.82}}], "r2SCAN_as_relaxed_by_sites_in_the_supercell_eV": {"64": 2.34, "216": 2.32, "64, for the larger cell's form and saddle": 2.34}, "structures": {"about": "The cells are the host's r²SCAN ones. The atoms are those within 4.5 Å of the guest, in Å from it, as r²SCAN relaxed them. The saddle needn't lie beside the lowest form.", "space_group": "F-43m (216)", "conventional_cell_ang": [[5.678, 0.0, 0.0], [0.0, 5.678, 0.0], [0.0, 0.0, 5.678]], "supercell_ang": [[0.0, 0.0, 17.034], [17.034, 0.0, 0.0], [0.0, 17.034, 0.0]], "lowest_form": ["Zr 0.00 0.00 0.00", "Al 1.55 1.55 -1.55", "Al -1.55 -1.55 -1.55", "Al -1.55 1.55 1.55", "Al 1.55 -1.55 1.55", "As 0.00 2.87 0.00", "As -2.87 0.00 0.00", "As 0.00 0.00 -2.87", "As 0.00 0.00 2.88", "As 2.88 0.00 0.00", "As 0.00 -2.88 0.00"], "highest_saddle": ["Zr 0.00 0.00 0.00", "As 1.22 -2.05 0.94", "Al -1.67 1.01 -1.84", "As -2.15 1.43 0.73", "As 0.92 1.32 -2.25", "As -1.77 -1.52 -2.02", "Al 2.46 -0.30 2.15", "Al -0.54 2.74 2.10", "Al 2.32 2.67 -0.74", "As 0.88 1.17 3.40", "Al -0.51 -3.17 2.20", "As 3.74 1.20 0.66", "Al -3.41 -0.20 2.12", "Al 2.46 -3.18 -0.78", "As 0.91 4.10 0.67", "As -1.92 -1.61 3.48", "Al 2.33 -0.20 -3.61"]}, "notes_on_the_results": {"doubts": ["If the spin changes on the way, to 1 unpaired electrons, the barrier in r²SCAN could be as low as 1.82 eV. The crossing between the spins wasn't calculated."]}, "warnings_in_any_run_including_those_set_aside": {"cutoff_below_recommended": "The cutoff of 420 eV is below the recommended 500 eV.", "changed_orbitals": "An atom's p, d or f electrons moved to other orbitals or atoms between two SCF runs.", "lost_moment": "At image 3 and image 4: An atom or the cell lost its initial magnetic moment.", "changed_spin": "The magnetic moment of an atom or the cell changed by 0.1 Bohr magnetons between two SCF runs.", "neb_electronic_states": "The barrier may be based on energies from two different electronic states.", "neb_end_point": "The first end point has a residual force of 0.154 eV/Å, so the barrier from this end point is underestimated."}, "run_times": ["a first look at one charge, with several r²SCAN relaxations side by side, in our DFT code (65 atoms): 2,516 s on 16 vCPUs (AMD EPYC).", "a stretch of the search, which is many r²SCAN relaxations and elastic bands, in our DFT code, 17 runs (65 atoms): 727 to 8,034 s each on 16 vCPUs (AMD EPYC).", "r²SCAN single point, in our DFT code, 6 runs (65 atoms): 42 to 97 s each on 16 vCPUs (AMD EPYC).", "a stretch of the search, which is many r²SCAN relaxations and elastic bands, in our DFT code, 4 runs (217 atoms): 4,556 to 6,571 s each on 32 vCPUs (AMD EPYC).", "r²SCAN single point, at the higher cutoff and on the finer mesh, in our DFT code, 6 runs (217 atoms): 583 to 1,162 s each on 16 vCPUs (AMD EPYC).", "r²SCAN single point, at the higher cutoff and on the finer mesh, in our DFT code, 4 runs (217 atoms): 430 to 1,377 s each on 32 vCPUs (AMD EPYC, Intel Xeon).", "relaxations in r²SCAN and then in HSE06, in our DFT code, 2 runs (65 atoms): 733 to 928 s each on 16 vCPUs (AMD EPYC).", "elastic bands in r²SCAN and then in HSE06, with their ends' relaxations, in our DFT code, 8 runs (65 atoms): 1,297 to 6,689 s each on 32 vCPUs (AMD EPYC, Intel Xeon).", "HSE06 single point, in our DFT code, 2 runs (65 atoms): 391 to 547 s each on 16 vCPUs (AMD EPYC).", "relaxations in r²SCAN and then in HSE06, in our DFT code (65 atoms): 697 s on 32 vCPUs (Intel Xeon)."]}